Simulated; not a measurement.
{"formula": "Pb2V2O5(SeO3)2", "space_group": "P-1", "property": "the paramagnet's gap, local moments and mass enhancement, from its d electrons' repulsion", "method": {"name": "DFT+DMFT, starting from the crystal as relaxed in r²SCAN", "program": "w2dynamics 1.1.5; Quantum ESPRESSO 7.5; TRIQS 4.0.2", "settings": {"double_counting": "following", "kelvin": 600, "anion_u": true}, "run_in": "r²SCAN+DMFT at 600 K", "by_quantity": ["band gap: r²SCAN+DMFT at 600 K, paramagnetic"], "in_general": "Dynamical mean-field theory solves open d shells' density–density repulsion by quantum Monte Carlo, without magnetic order, spin–orbit coupling or correlations between atoms. It starts from DFT, with a fixed U lowering anions' p levels. U is from linear response (±0.5 eV), and J 70% of the atom's. Gaps are mostly within 1 eV of measurement (Fe₂O₃'s is nearly doubled), γ within about threefold. Some Mott insulators stay metallic. Its bands are r²SCAN's, or PBEsol's if that loop fails, lets a d count run away or loses a high spin. In our tests its gaps on r²SCAN's and PBEsol's bands differed by up to about 0.8 eV, either way. On r²SCAN's its γ was lower in 9 of 10 metals, typically by 15%, and so further below measurement in 8. On r²SCAN's bands over a third of the high-spin oxides of Mn, Fe and Co didn't settle, and so got no values. On PBEsol's, the fluoride MnF₂'s gap is 2 to 4 eV too narrow. Quantum ESPRESSO gives the bands and U. TRIQS gives the orbitals and lattice sums, and w2dynamics the Monte Carlo, which TRIQS repeats. Our own scripts run the loop, fit the self-energy, and derive gaps, masses and γ.", "caveats": ["A broad band may give none, though it holds many states. The gap is found from a self-energy that is continued from imaginary frequencies, so gaps that differ by under about 0.4 eV may differ only by noise.", "Hund's coupling, the double counting and the use of a U on anions were chosen here to suit measured gaps, masses and heat capacities, perhaps including this crystal's."]}, "values": {"paramagnet's_state_by_DMFT_(insulator_semimetal_bad_metal_damped_metal_or_Fermi_liquid)": "insulator", "paramagnet's_gap_by_DMFT_in_eV": 2.7, "magnetic_ions'_share_of_the_states_at_the_poorer_edge_of_the_gap_by_DMFT_taken_as_0_if_there_is_no_gap_or_a_wide_band_sets_it_in_%": 0, "mass_enhancement_by_DMFT": null, "electronic_heat_capacity_coefficient_γ_by_DMFT_per_formula_unit_in_mJ/(mol_K²)": null, "paramagnet's_largest_lasting_local_moment_along_one_axis_by_DMFT_in_μB": 0.1, "largest_instantaneous_local_moment_along_one_axis_by_DMFT_in_μB": 1.45}, "structure": {"cell": {"a": 6.864, "b": 7.191, "c": 9.865, "alpha": 96.62, "beta": 93.55, "gamma": 95.54}, "sites": [["Pb", "2i", 0.1308, 0.4494, 0.2516], ["Pb", "2i", 0.1761, 0.1435, 0.8937], ["V", "2i", 0.333, 0.9433, 0.2474], ["V", "2i", 0.3403, 0.8387, 0.5507], ["Se", "2i", 0.3347, 0.661, 0.9525], ["Se", "2i", 0.3407, 0.4032, 0.5993], ["O", "2i", 0.119, 0.75, 0.9224], ["O", "2i", 0.1204, 0.7327, 0.532], ["O", "2i", 0.1345, 0.7827, 0.2253], ["O", "2i", 0.23, 0.3945, 0.7458], ["O", "2i", 0.2575, 0.1216, 0.1764], ["O", "2i", 0.2659, 0.471, 0.0364], ["O", "2i", 0.3328, 0.0226, 0.4328], ["O", "2i", 0.3666, 0.9745, 0.7078], ["O", "2i", 0.4472, 0.7008, 0.3709], ["O", "2i", 0.4512, 0.819, 0.0893], ["O", "2i", 0.4609, 0.6306, 0.6261]], "relaxed_in": "r²SCAN", "starting_structure": "a measured one from the Crystallography Open Database"}, "notes_on_the_results": {"notes": ["DFT+DMFT of the paramagnet at 600 K, by w2dynamics and TRIQS on Quantum ESPRESSO's r²SCAN bands without spin (with a GGA's pseudopotentials). A fixed U, from linear response in other compounds, acts on the p shells: 8 eV on O and 3 eV on Se. The d shells have U from linear response in PBEsol and J at 70% of the free atom's: 5.6 and 0.64 eV for V1; 5.6 and 0.64 eV for V2.", "The paramagnet is an insulator, with a gap of 2.7 eV, where the bands have a gap of 2.6 eV. In their nearest 0.5 eV, the main bodies of states are 3% V1 d and 1% V2 d on the filled side and 29% V1 d and 47% V2 d on the empty one.", "V1's d shell holds 2.52 electrons with its share of the bonds (2.74 in the bands), and that number fluctuates by ±1.01. Electrons in each orbital, lowest level first: 0.43; 0.47; 0.49; 0.55; 0.58.", "V1's moment is 1.45 μB at any instant, as a root mean square along one axis, and 0.08 μB of that lasts rather than being screened. Its d states peak at about −4.9, +1.9 and +4.1 eV from the middle of the gap.", "V2's d shell holds 2.52 electrons with its share of the bonds (2.74 in the bands), and that number fluctuates by ±1.01. Electrons in each orbital: 0.40; 0.50; 0.49; 0.55; 0.58.", "V2's moment is 1.45 μB at any instant, as a root mean square along one axis, and 0.00 μB of that lasts rather than being screened. Its d states peak at about −4.7, +1.8 and +4.2 eV from the middle of the gap. Peaks that lie over 1 eV away are rough, and may merge. A broad band may give none, though it holds many states. The gap is found from a self-energy that is continued from imaginary frequencies, so gaps that differ by under about 0.4 eV may differ only by noise."]}, "run_times": {"this_calculation": ["Quantum ESPRESSO, DFPT@PBEsol linear-response Hubbard U with its ground state, 2 runs (34 atoms, coarse k- and q-meshes): 11 min (1 perturbed atom) and 19 min (2 perturbed atoms) on 16 vCPUs (AMD EPYC)."]}}